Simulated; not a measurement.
{"property": "binding energies and charge levels of a defect pair", "host": "zinc-blende GaAs", "formula": "GaAs", "space_group": "F-43m", "defect": "S on a site of As next to Te on a site of As", "symbol": "S_As–Te_As", "method": "The defects' values and the gaps are calculated by DFT, and not measured. The main ones are the hybrid HSE06's, with r²SCAN's beside them where those were obtained. The program is the DFT code, a plane-wave PAW code, at 420 eV, with one mean-value k-point in each supercell. In every functional the cell is held at r²SCAN's lattice, and the host's sites and the distances between them are r²SCAN's. At each charge r²SCAN relaxed many starts in the small cell (sites, bonds made or broken, spins and random moves), and the best of those in the main cell. HSE06 then relaxed the best few at the charges that might be stable, with further starts where a carrier might settle on one atom. In the main cell the lowest states' energies add r²SCAN's change from that k-point to a 2×2×2 mesh. Charged cells have Kumagai and Oba's correction (Phys. Rev. B 89, 195205), by our own code, with the static permittivity. Band edges are the perfect crystal's in the same functional, a hybrid's from a coarse mesh plus r²SCAN's change to a fine one, and they aren't shifted to the measured gap. As a check of the size, r²SCAN's lowest structures were relaxed again in the large cell. There is no spin–orbit coupling, dispersion term or vibrational energy. Each run's spin is collinear and fixed. Open shells with no net spin were tried only on dangling bonds in a covalent crystal, or where some moments had turned over by themselves. Holes on separate anions were mostly tried only with parallel spins, so their net spin is undecided.", "known_error": "Against 60 measured levels of pairs, most of them in Si and none a deep one in an oxide, this method's HSE06 missed by 0.09 eV on average and by at most 0.42, so close levels or spins may be in the wrong order, and 14 of the 60 came out metastable or at or beyond a band's edge. Against 18 measured binding energies HSE06 missed by 0.21 eV on average and by at most 0.74, nearly always binding too strongly. Other functionals' values weren't checked against measurements. Levels in wide-gap oxides and nitrides are probably less sure, since they move with the share of exact exchange. The large cell moved about 95% of r²SCAN's levels and bindings by 0.09 eV or less, though it tends to move a layered host's further. Searching 61 defects again, with three times the random moves, found a lower state in HSE06 for 5 of them, by 0.2 to 0.5 eV, and at 7 of 183 stable charges.", "definitions": "The two parts are nearest neighbours of their kinds of site, and an interstitial lies beside its partner or on an atom beside it. A binding energy is the separate parts' energy less the pair's, so it's positive where they attract. At a fixed charge the parts share it in the cheapest way that their counted states allow, which may leave a hole (h⁺) or an electron (e⁻) to the crystal. At a given Fermi level each has its own stable charge, and electrons come and go at that level. A neutral defect is the lowest of its neutral state and its charged ones with their carriers given to the crystal, at the band's edge or self-trapped. Each charge has the lowest sites, shape and spin that were found for it, so a level may join states on unlike sites. Levels are thermodynamic. Stable charges, structures and unlabelled values are HSE06's. A level at or just beyond an edge is of a localised state, and may lie inside the real gap, above all where HSE06's is too narrow. Another functional's values are for the same charges, from its own valence band, and may lie outside its own gap. They're left out where no such state was obtained in it, or its lowest isn't counted. A state isn't counted if a carrier has over 30% of its weight spread on the far half of the atoms, so shallow, hydrogen-like levels are missing, and such a donor or acceptor shows as charged across the gap. Nor is one in which the host breaks down at an extreme charge, by joining its anions with more holes than the parts bring or by further atoms leaving their sites, though most that have a milder charge's shape do count, as do most pairs with v_O at +2. Such states weren't searched in full. A state's energy is its cell's less the perfect cell's, with its electrons exchanged at the valence band's top and no reservoir for its atoms. Its nearest atoms are in Å from its middle. An atom's moment is the spin in its share of the cell, which can be a neighbour's dangling bond's. A small v is a vacancy.", "notes_with_values_in_HSE06_unless_they_name_another_method": ["Some of these results are doubtful; see the notes after them."], "band_gap_eV": {"HSE06": 1.35, "r2SCAN": 0.96}, "binding_energies": {"at_fixed_charge": [{"reaction": "S_As(+1) + Te_As(+1) → S_As–Te_As(+2)", "binding_eV": {"HSE06": -0.27, "r2SCAN": -0.26, "r2SCAN_in_the_large_cell": -0.26}}, {"reaction": "S_As(+1) + Te_As(+1) + 2 e⁻ → S_As–Te_As(0)", "binding_eV": {"HSE06": 0.03}}], "by_fermi_level_in_HSE06": [{"fermi_level": "the valence band's top", "reaction": "S_As(+1) + Te_As(+1) → S_As–Te_As(+2)", "binding_eV": {"HSE06": -0.27}}, {"fermi_level": "mid-gap", "reaction": "S_As(+1) + Te_As(+1) → S_As–Te_As(+2)", "binding_eV": {"HSE06": -0.27}}, {"fermi_level": "the conduction band's bottom", "reaction": "S_As(+1) + Te_As(+1) + 2 e⁻ → S_As–Te_As(0)", "binding_eV": {"HSE06": 0.03}}], "between_neutral_defects_in_HSE06": {"binding_eV": {"HSE06": 0.03}, "with_their_carriers_in_the_crystal": ["S_As(+1)", "Te_As(+1)"]}, "further_apart_in_r2SCAN": {"charge": 2, "about": "Some pairings beyond nearest neighbours, on the nearest pair's kinds of site, each relaxed once at its spin, with no search. A negative energy means that it's bound more strongly.", "pairings": [{"sites_apart_Å": 5.67, "energy_above_the_nearest_pair_eV": {"r2SCAN": -0.07}}]}}, "stable_charges_in_HSE06": [2, 0], "charge_transition_levels": [{"transition": "(+2/0)", "above_valence_band_eV": {"HSE06": 1.2, "r2SCAN": 0.97, "r2SCAN_in_the_large_cell": 0.97}, "below_conduction_band_in_HSE06_eV": 0.15}], "parts_alone": {"S_As": {"stable_charges_in_HSE06": [1], "charge_transition_levels": []}, "Te_As": {"stable_charges_in_HSE06": [1], "charge_transition_levels": []}}, "states": [{"method": "HSE06, with r²SCAN's change to the finer mesh in its energy", "charge": 2, "stable_for_fermi_levels_eV": [0.0, 1.2], "net_spin_μB": 0, "structure": "One S lies on a 4-fold site of As, with 4 Ga at 2.42 to 2.50 Å. One Te lies on a 4-fold site of As, with 4 Ga at 2.66 to 2.70 Å. Those two atoms are 4.02 Å apart.", "energy_eV": {"HSE06": 1826.769}, "of_which_Kumagai_Oba_correction_eV": 0.361, "nearest_atoms": ["S -1.42 1.42 0.01", "Te 1.42 -1.42 -0.01", "Ga -0.11 0.11 1.55", "Ga -2.86 2.86 1.45", "Ga 0.04 2.86 -1.43", "Ga -2.86 -0.04 -1.43", "Ga -0.11 -2.99 -1.54", "Ga 2.99 0.11 -1.54", "Ga 2.98 -2.98 1.56"]}, {"method": "HSE06, with r²SCAN's change to the finer mesh in its energy", "charge": 0, "stable_for_fermi_levels_eV": [1.2, 1.35], "net_spin_μB": 0, "structure": "One Ga lies between the sites, with 1 S at 2.34 Å, 1 Ga at 2.49 Å and 2 As at 2.52 Å. One S lies 0.96 Å from a 4-fold site of As, with 3 Ga at 2.33 to 2.34 Å. One Te lies on a 4-fold site of As, with 3 Ga at 2.61 to 2.63 Å and 1 S at 3.31 Å. A 4-fold site of Ga is empty, 1.33 Å from the Ga, 2.45 Å from the S and 2.32 Å from the Te.", "energy_eV": {"HSE06": 1829.167}, "of_which_Kumagai_Oba_correction_eV": 0, "nearest_atoms": ["Ga 1.05 0.80 -0.80", "S -1.30 0.80 -0.80", "Te -0.53 -1.48 1.48", "Ga -2.20 -0.19 -2.71", "Ga -2.20 2.71 0.19", "As 2.14 1.35 1.41", "As 2.14 -1.41 -1.35", "Ga 1.13 2.56 -2.56", "Ga 0.80 -3.06 3.06", "Ga -2.13 -0.08 3.04", "Ga -2.13 -3.03 0.08", "As -3.58 -1.62 -1.30", "As -3.58 1.30 1.62", "Ga 3.67 -0.16 -2.79", "Ga 3.67 2.79 0.16"], "next_state_found": {"method": "HSE06", "higher_by_eV": {"HSE06": 0.51}, "net_spin_μB": 0, "structure": "One Ga lies between the sites, with 1 S at 2.29 Å, 1 Ga at 2.49 Å, 1 As at 2.50 Å and 1 Te at 2.76 Å. One Te lies on a 4-fold site of As, with 4 Ga at 2.66 to 2.76 Å. One S lies between the sites, with 3 Ga at 2.29 to 2.34 Å. A 4-fold site of As is empty, 1.68 Å from the Ga, 3.87 Å from the Te and 1.04 Å from the S. A 4-fold site of Ga is empty, 1.43 Å from the Ga, 2.35 Å from the Te and 2.47 Å from the S. The two empty sites are 2.45 Å apart."}}], "search": {"charges_tried": [-2, -1, 0, 1, 2, 3, 4], "r2SCAN_relaxations_in_the_small_cell": 351, "r2SCAN_relaxations_in_the_main_cell": 17, "HSE06_relaxations": 3}, "host_crystal": {"lattice": "relaxed in r²SCAN", "primitive_cell_Å": ["2.8335 -2.8335 0.0000", "-2.8335 0.0000 -2.8333", "2.8335 2.8335 0.0000"], "atoms_Å": ["Ga 0.0000 0.0000 0.0000", "As 1.4167 -1.4167 -1.4167"], "static_permittivity_in_r2SCAN_xx_yy_zz": [13.6, 13.6, 13.6], "supercells": {"small": {"atoms": 64, "nearest_image_Å": 11.3}, "main": {"atoms": 216, "nearest_image_Å": 17.0, "matrix": [[3, 6, 3], [3, 0, 3], [3, 0, -3]], "k_point": [0.23, -0.23, -0.25]}, "large": {"atoms": 440, "nearest_image_Å": 23.7}}}, "notes_on_the_results": {"notes_with_values_in_HSE06_unless_they_name_another_method": ["S_As–Te_As(0) has more of the host's atoms off their sites than at +2, so its further carriers may be held by the rearranged host as much as by the defect."]}, "run_times": ["search of many r²SCAN relaxations, four at a time, in the small cell, 11 runs (64 atoms): 928 to 2,656 s each on 16 vCPUs (AMD EPYC).", "r²SCAN relaxation, in the main cell: 72 s on 32 vCPUs (AMD EPYC).", "r²SCAN relaxation, in the main cell, 18 runs: 7 to 22 s each on one H100.", "HSE06 band edges, in the primitive cell (2 atoms): 15 s on 32 vCPUs (AMD EPYC).", "r²SCAN band edges, in the primitive cell, 2 runs (2 atoms): 6 to 25 s each on 32 vCPUs (AMD EPYC).", "HSE06 relaxation, in the main cell, 4 runs: 16 to 22 s each on one H100.", "r²SCAN single point, in the main cell on 2×2×2 k-points: 273 s on 32 vCPUs (AMD EPYC).", "r²SCAN single point, in the main cell on 2×2×2 k-points, 6 runs: 11 to 12 s each on one H100.", "r²SCAN single point, in the main cell, 2 runs: 5 s each on one H100.", "r²SCAN relaxation, in the large cell, 3 runs: 14 to 21 s each on one H100."]}